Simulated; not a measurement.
{"title": "The residual resistivity of CuAl2 (θ phase) with Sn on sites of Al, 6.2 for each 100 of all its sites, which is 9% of its Al sites", "composition, at.%": {"Cu": 33.3, "Al": 60.5, "Sn": 6.2}, "the perfect crystal": "CuAl2 (θ phase), I4/mcm (140)", "series": ["The residual resistivity of CuAl2 (θ phase) with Sn on sites of Al", "The residual resistivity of CuAl2 (θ phase) with defects, about 6 for each 100 of all the crystal's sites", "The residual resistivity of aluminides with Sn on sites of Al, about 6 for each 100 of all the crystal's sites"], "method": "The Kubo–Greenwood formula, summed by our own script on the levels and velocities of plane-wave PAW DFT in VASP 6.6.1, in r²SCAN, PBEsol and LDA, all on structures that PBEsol relaxed at 400 eV on 2×2×2 k-points. Each method has one self-consistent run on each cell, on 8 other inequivalent k-points, at 400 eV, with a Gaussian smearing of 0.1 eV and the PBE PAW datasets Al, Cu and Sn. The runs have no spin, and no moments were tried. A periodic cell conducts perfectly by itself, so each one's conductivity, as a mean over directions, was summed with an added scattering rate η of 0.1 to 0.5 eV (a Lorentzian's half width), and fitted to 1/(ρ + aη) + cη. The result is the cells' mean ρ, and the extrapolation is our own. The atoms are at rest, so it leaves out phonons, as well as grain boundaries, surfaces, spin–orbit coupling and localisation beyond the cell.", "structures found by": "Three supercells of different shapes each had 70 Cu and 140 Al sites. In each, 13 random Al atoms were replaced by Sn. Each cell was shaken and relaxed on the learned potential PET-MAD, and PBEsol then relaxed its atoms and its cell. The disorder is frozen in, and wasn't annealed. We didn't calculate whether the crystal would hold so much, or would hold it in this form, so a real film may instead have other defects, clusters or a second phase.", "our tests": "We compared about 680 of our results with about 3 defects for each 100 sites, in PBEsol, with the dilute limit by another method and program, which they needn't match exactly. In hosts with ample carriers, about 530 defects with no spin gave a median of 0.99 times that limit, with four fifths between 0.78 and 1.22 times, and all between 0.3 and 2.5. Another 70 weak scatterers, whose limit is under 5 µΩ·cm, gave 0.8 to 2.3 times, and 34 that were run with spin 0.2 to 1.9. In semimetals and other hosts with few carriers, 46 gave 0.1 to 3.3 times. That leaves out the cases that we call unresolved and ten whose guests lay in another place, and no larger amount was compared. The functionals share these errors, so their spread is no bound on them.", "lab check": "This method narrowly passed its lab check on crystals. r²SCAN (or PBEsol, for three with moments) was off by a factor of 1.32 on average, where our limit for passing is 1.35, against the measured residual resistivities of 21 crystals with 2 to 26% of vacancies or solutes. It gave 0.6 to 1.3 times the measured value, but 3.5 times for one nitride whose perfect crystal is unstable. It put in the right order all ten pairs that differ only in amount, and whose measured values differ by over 20%. None had interstitials or exchanged atoms, and none was of NiAl, TiN, Ru, Mo, Rh or Ir.", "doubts": ["The perfect crystal should give zero, but gives 0.77 µΩ·cm in r²SCAN, 0.72 µΩ·cm in PBEsol and 0.66 µΩ·cm in LDA, as the fit can take low transitions between a crystal's own bands for scattering. This value may be too high by about as much."], "the methods' range, as % of their mean": 11, "each element's rough share of the states at the Fermi level within the atoms' spheres, in r²SCAN, %": {"Cu": 50, "Al": 38, "Sn": 12}, "the first cell": {"vectors, Å": [[-12.102, -6.05, 4.895], [-6.075, 12.152, -4.892], [-3.01, -9.099, -12.228]], "atoms, Å": [["Al", -17.2, -2.0, -9.79], ["Al", -16.12, -5.05, -9.83], ["Al", -17.25, -3.94, -7.34], ["Al", -14.19, 1.0, -12.27], ["Al", -13.1, -1.99, -12.28], ["Al", -14.24, -0.89, -9.82], ["Al", -5.07, -8.1, -9.78], ["Al", -10.04, -0.98, -12.22], ["Al", -11.17, 2.12, -12.21], ["Al", -14.11, -5.02, -7.36], ["Al", -13.05, -10.05, -4.89], ["Al", -13.03, -8.17, -7.31], ["Al", -14.15, -7.07, -4.83], ["Al", -11.02, -1.94, -9.81], ["Al", -10.02, -7.03, -7.34], ["Al", -9.98, -5.11, -9.71], ["Al", -11.1, -4.01, -7.32], ["Al", -8.1, 1.0, -12.2], ["Al", -7.02, -4.02, -9.76], ["Al", -7.04, -2.06, -12.2], ["Al", -8.1, -0.99, -9.77], ["Al", -8.1, -5.11, -7.35], ["Al", -13.11, 2.06, -9.89], ["Al", -7.01, -8.13, -7.35], ["Al", -8.12, -7.03, -4.99], ["Al", -5.12, -2.11, -9.74], ["Al", -3.97, -7.02, -7.37], ["Al", -3.99, -5.11, -9.78], ["Al", -5.07, -4.02, -7.34], ["Al", -11.13, -8.13, -4.9], ["Al", -16.16, -0.96, -7.36], ["Al", -16.14, 1.0, -9.81], ["Al", -17.23, 2.09, -7.36], ["Al", -14.27, 0.92, -7.39], ["Al", -13.12, -2.02, -7.36], ["Al", -14.26, -0.93, -4.95], ["Al", -11.12, 4.04, -9.88], ["Al", -10.1, -1.03, -7.38], ["Al", -10.0, 0.94, -9.93], ["Al", -2.05, -5.11, -7.36], ["Al", -7.0, 2.09, -9.81], ["Al", -19.14, -2.01, -7.36], ["Al", -8.13, 5.14, -9.84], ["Al", -11.08, -1.98, -4.89], ["Al", -10.08, -7.06, -2.44], ["Al", -10.0, -5.16, -4.88], ["Al", -11.09, -4.04, -2.43], ["Al", -8.11, 0.95, -7.47], ["Al", -7.0, -4.05, -4.94], ["Al", -6.99, -2.12, -7.39], ["Al", -17.22, -2.02, -4.93], ["Al", -3.99, -1.02, -7.38], ["Al", -16.12, -5.08, -4.86], ["Al", -5.09, 2.07, -7.39], ["Al", -5.03, -2.09, -4.94], ["Al", -9.95, 5.2, -7.41], ["Al", -3.96, -5.1, -4.95], ["Al", -4.9, -4.12, -2.47], ["Al", -14.23, -5.14, -2.42], ["Al", -19.13, 2.1, -4.93], ["Al", -13.07, -8.15, -2.44], ["Al", -2.03, -1.02, -4.9], ["Al", -17.22, 4.03, -4.88], ["Al", -16.24, -1.04, -2.49], ["Al", -16.18, 1.01, -4.95], ["Al", -17.26, 2.15, -2.47], ["Al", -8.16, -5.13, -2.43], ["Al", -13.21, 1.98, -4.89], ["Al", -14.24, 5.18, -4.81], ["Al", -13.07, -2.05, -2.42], ["Al", -14.22, -0.91, 0.11], ["Al", -10.12, -1.0, -2.38], ["Al", -10.15, 1.04, -4.79], ["Al", -11.16, 2.06, -2.34], ["Al", -8.08, 7.11, -7.36], ["Al", -7.01, 4.07, -7.42], ["Al", -8.13, 5.21, -4.91], ["Al", -11.04, -1.94, 0.07], ["Al", -16.11, 5.15, -2.43], ["Al", -10.02, -5.1, 0.04], ["Al", -11.12, -3.98, 2.53], ["Al", -8.2, 0.95, -2.36], ["Al", -7.03, -3.99, 0.1], ["Al", -8.16, -0.94, 0.07], ["Al", -4.96, 4.2, -4.88], ["Al", -3.91, -0.95, -2.46], ["Al", -3.92, 0.93, -4.9], ["Al", -5.03, 2.07, -2.42], ["Al", -2.06, 0.98, -2.39], ["Al", -7.04, 8.14, -4.95], ["Al", -0.97, -2.04, -2.44], ["Al", -2.05, -0.94, -0.04], ["Al", -14.2, 7.08, -2.39], ["Al", -13.08, 2.11, 0.09], ["Al", -13.11, 4.06, -2.38], ["Al", -17.21, -3.95, -12.22], ["Al", -5.05, -2.05, 0.06], ["Al", -10.05, 5.17, -2.36], ["Al", -10.06, 7.1, -4.87], ["Al", -11.17, 8.19, -2.45], ["Al", -14.21, -5.08, -12.26], ["Al", -13.07, -10.07, -9.72], ["Al", -10.09, 0.98, 0.04], ["Al", -14.16, -7.04, -9.79], ["Al", -8.15, 7.04, -2.47], ["Al", -7.03, 4.09, -2.45], ["Al", -11.15, -3.91, -12.26], ["Al", -17.2, 4.06, -0.04], ["Al", -4.02, 5.11, -2.41], ["Al", -16.17, 1.05, 0.02], ["Al", -8.01, -1.07, -14.65], ["Al", -11.16, -8.16, -9.73], ["Al", -16.11, -0.91, -12.23], ["Al", -10.03, -11.16, -9.77], ["Al", -11.11, -10.07, -7.33], ["Al", -7.98, -4.96, -12.22], ["Al", -7.0, -10.03, -9.77], ["Al", -3.94, 0.95, 0.04], ["Al", -8.05, -7.06, -9.72], ["Al", -17.23, -8.13, -9.8], ["Al", -3.98, -7.02, -12.21], ["Al", -13.08, -2.04, 2.54], ["Al", -5.1, -4.01, -12.19], ["Al", -14.15, -11.17, -7.31], ["Al", -19.07, -3.92, -9.79], ["Al", -19.11, -2.03, -12.21], ["Al", -14.15, -13.06, -4.9], ["Cu", -18.21, -6.0, -8.56], ["Cu", -6.1, 0.02, -10.99], ["Cu", -15.18, -2.97, -11.02], ["Cu", -15.2, -3.0, -8.56], ["Cu", -12.14, 0.03, -13.47], ["Cu", -12.12, 0.02, -11.05], ["Cu", -15.11, -9.14, -6.08], ["Cu", -15.12, -9.11, -3.67], ["Cu", -12.08, -6.1, -8.54], ["Cu", -12.09, -6.12, -6.12], ["Cu", -9.09, -3.05, -10.99], ["Cu", -9.07, -3.04, -8.55], ["Cu", -9.08, -9.1, -6.14], ["Cu", -15.21, 3.01, -8.6], ["Cu", -6.03, -6.06, -8.56], ["Cu", -6.03, -6.08, -6.14], ["Cu", -18.18, 0.04, -8.58], ["Cu", -18.19, 0.03, -6.15], ["Cu", -15.2, -3.02, -6.14], ["Cu", -15.17, -2.99, -3.66], ["Cu", -12.18, -0.05, -8.62], ["Cu", -12.17, -0.04, -6.11], ["Cu", -9.08, 3.05, -11.04], ["Cu", -9.02, 3.09, -8.62], ["Cu", -12.09, -6.11, -3.64], ["Cu", -12.09, -6.1, -1.22], ["Cu", -9.08, -3.1, -6.12], ["Cu", -9.12, -3.1, -3.66], ["Cu", -6.05, -0.01, -8.57], ["Cu", -5.96, -0.02, -6.15], ["Cu", -6.0, -6.03, -3.7], ["Cu", -12.13, 6.19, -6.1], ["Cu", -3.0, -3.05, -6.14], ["Cu", -3.0, -3.03, -3.69], ["Cu", -6.08, 6.11, -8.6], ["Cu", -6.07, 6.11, -6.14], ["Cu", -15.21, 3.03, -6.11], ["Cu", -15.17, 3.12, -3.67], ["Cu", -15.17, -2.99, -1.23], ["Cu", -3.06, 3.05, -3.63], ["Cu", -12.11, -0.01, -3.65], ["Cu", -12.12, 0.0, -1.15], ["Cu", -9.03, 3.1, -6.14], ["Cu", -9.06, 3.05, -3.61], ["Cu", -12.08, -6.08, 1.25], ["Cu", -12.09, -6.04, 3.68], ["Cu", -9.12, -3.05, -1.17], ["Cu", -9.09, -3.02, 1.27], ["Cu", -5.96, 0.02, -3.66], ["Cu", -6.01, 0.01, -1.21], ["Cu", -9.09, 9.15, -6.12], ["Cu", -9.12, 9.13, -3.68], ["Cu", -15.17, 3.12, -1.2], ["Cu", -18.17, -6.02, -11.0], ["Cu", -12.15, 6.16, -3.62], ["Cu", -12.13, 6.11, -1.21], ["Cu", -12.14, 0.01, 1.28], ["Cu", -15.11, -9.13, -8.53], ["Cu", -9.13, 3.09, -1.2], ["Cu", -12.12, -6.08, -10.99], ["Cu", -6.09, 6.12, -3.67], ["Cu", -9.09, -3.01, -13.45], ["Cu", -12.08, -12.11, -8.53], ["Cu", -12.1, -12.11, -6.11], ["Cu", -9.06, -9.13, -10.98], ["Cu", -9.07, -9.09, -8.56], ["Cu", -3.02, 3.03, -1.19], ["Cu", -6.05, -6.07, -10.99], ["Cu", -9.05, 3.11, -15.92], ["Cu", -9.06, 3.1, -13.46], ["Sn", -16.05, -6.97, -7.32], ["Sn", -12.99, -3.88, -9.8], ["Sn", -9.95, 0.91, -14.69], ["Sn", -13.01, -3.93, -4.87], ["Sn", -11.09, 1.99, -7.42], ["Sn", -8.18, -0.89, -4.94], ["Sn", -13.13, 4.05, -7.39], ["Sn", -14.29, 0.92, -2.4], ["Sn", -12.98, -3.9, 0.02], ["Sn", -11.21, 4.0, -4.79], ["Sn", -6.88, 2.21, -4.9], ["Sn", -6.9, -2.2, -2.38], ["Sn", -6.93, 2.18, 0.02]]}, "run_times": ["relaxations with the learned potential PET-MAD, and not DFT, 4 runs (210 atoms): 27 to 43 s each on 4 vCPUs (AMD EPYC).", "PBEsol relaxation, in VASP, 4 runs (210 atoms): 405 to 2,241 s each on 32 vCPUs (AMD EPYC, Intel Xeon).", "r²SCAN single point with optical matrix elements, in VASP, 6 runs (210 atoms): 1,344 to 2,518 s each on 32 vCPUs (AMD EPYC, Intel Xeon).", "PBEsol single point with optical matrix elements, in VASP, 6 runs (210 atoms): 1,406 to 4,089 s each on 32 vCPUs (AMD EPYC, Intel Xeon).", "LDA single point with optical matrix elements, in VASP, 6 runs (210 atoms): 1,285 to 3,913 s each on 32 vCPUs (AMD EPYC, Intel Xeon)."]}